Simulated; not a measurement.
{"title": "First ligand exchange, on β-Si₃N₄(0001) with 6.0 NH₂ and 6.0 NH per nm²: Si(nPr)Cl₃ binds at N–H and loses Cl as HCl", "sort": "first ligand exchange", "process": "Steps of this sort occur in an inhibitor's adsorption for area-selective deposition. These molecules and this surface are one of many combinations that were calculated for comparison, and need not be a working process.", "equation": "N–H* + Si(nPr)Cl₃ → N–Si(nPr)Cl₂* + HCl", "notation": "A star marks what is bound to the surface. nPr is propyl.", "surface": "β-Si₃N₄(0001) with 6.0 NH₂ and 6.0 NH per nm²", "molecules": ["Si(nPr)Cl₃, trichloro(propyl)silane", "HCl, hydrogen chloride"], "series": [{"series": "on several surfaces: Si(nPr)Cl₃ binds at X–H and loses Cl as HCl", "what_changes": "the surface", "here": "β-Si₃N₄(0001) with 6.0 NH₂ and 6.0 NH per nm²"}, {"series": "on β-Si₃N₄(0001) with 6.0 NH₂ and 6.0 NH per nm²: Si(nPr)L₃ binds at N–H and loses L as HL", "what_changes": "the ligand L", "here": "Cl"}, {"series": "on β-Si₃N₄(0001) with 6.0 NH₂ and 6.0 NH per nm²: a precursor of Si binds at N–H and loses Cl as HCl", "what_changes": "the rest of the precursor", "here": "Si(nPr)Cl₃"}], "method": {"slab": "The slab was cut from the bulk crystal, with five atomic planes. Its lowest layers are held at the bulk's places, and their cut bonds are capped with H. Its top was annealed with the learned potential PET-MAD-S 1.6, and r²SCAN+rVV10 then chose among several forms. The cell has r²SCAN+rVV10's own lattice constants. The crystal's own narrow channels run straight through the slab, to its held back. For this record DFT relaxed all but the 60 held atoms of the slab's 159 (Si₄₅N₆₉H₄₅), in a periodic cell of 13.16 by 13.16 Å at 120° (1.50 nm²) that is 27.5 Å high.", "dft": "Plane-wave PAW DFT in our DFT code, with a cutoff of 510 eV (around which the plane waves fade out), the Γ point alone, Gaussian smearing of 0.01 eV and a dipole correction. Each gas is one molecule in a box, at the same cutoff. Structures were converged on r²SCAN+rVV10's own forces, to 0.03 eV/Å unless a doubt says otherwise, by our optimiser, in which a learned potential only chooses the next point. Each energy is then a single point with a search for lower electronic states, magnetic ones included. The values in HSE06-D3(BJ), rev-vdW-DF2, RPBE and ωB97M-V are such single points on r²SCAN+rVV10's structures, and not those methods' own minima or saddles. RPBE has no dispersion term, so can put a state that dispersion binds, as it does a large adsorbed molecule, far too high.", "search": "Paths were searched with the potential PET-MAD (PET-MAD-S 1.6, learned from r²SCAN without spin), with D3(BJ) added. From 16 choices of reacting atoms it relaxed 224 poses with the bonds half made, tried to climb from 38 of them to saddles, and drove the bonds from 20 other starts, and found 36 paths, repeats included. The choices were of these sorts: at an NH₂ bonded to one Si, with that group's own hydrogen; at an NH₂ bonded to one Si, with the proton brought to an NH bonded to two Si; at an NH₂ bonded to one Si, with the proton brought to an NH₂ bonded to one Si; at an NH bonded to two Si, with that group's own hydrogen; at an NH bonded to two Si, with the proton brought to an NH₂ bonded to one Si; at an NH bonded to two Si, with the proton brought to an NH bonded to two Si. A second learned potential made 192 further searches for saddles and relaxed 200 poses of the adsorbed gas. The path that is given began as the second potential's proposal. 4 of the lowest paths were then tried in DFT. The record gives one that runs downhill from the gas if there is one, and otherwise the lowest, preferring those without side reactions. Each saddle has a negative curvature in DFT, and was followed down on both sides. A lower path, or another reaction altogether, may exist. Any barrier between the gas and the path's start wasn't searched for in DFT.", "clusters": "A value “on a cluster” is the slab's in ωB97M-V, plus the named method's less ωB97M-V's on C3H17Cl3N2Si3, which is cut from each structure around the reacting atoms, with H on its 6 cut bonds. A gas is its own cluster. Those runs are our DFT code's, all-electron and scalar-relativistic, with the functionals in x2c-TZVPPall with added diffuse functions, and with no counterpoise correction. CCSD(T) is on restricted Hartree–Fock orbitals, with a frozen core and frozen natural orbitals, in x2c-TZVPPall, and MP2 adds the step to x2c-QZVPPall with diffuse functions, without extrapolating. Whatever the cluster leaves out, such as most of a molecule's binding by dispersion, stays the hybrid's. As a test of the cut, the change from r²SCAN+rVV10 to ωB97M-V in the barrier differs by 0.01 eV between cluster and slab, or 2% of that value.", "zero_point_terms": "They are harmonic, from the vibrations of 18 atoms at and around the reacting bonds, with all the others held. Each is for r²SCAN+rVV10's own states, and needn't suit a method whose value is between others. ", "warnings": "The optimiser's points go through the program's interface for dynamics, which can warn of a trajectory's energy whenever the search jumps to an unrelated structure. A real change of electronic state at a given structure shows against its single point, and is then listed as a doubt."}, "known_errors": ["This sort of step missed our check against measurements. Against 4 measured apparent activation energies, of silanes with silica's OH and of water with Al–CH₃, with zero-point terms added, r²SCAN+rVV10 was off by 0.27 eV on average (31% of their mean size), and too low in 2. On the same structures the error was 0.26 eV (30%) in HSE06-D3(BJ), 0.28 eV (33%) in rev-vdW-DF2, 0.48 eV (56%) in RPBE. Of 5 differences over 0.3 eV between those cases, r²SCAN+rVV10 had the right sign in 3, and was off by 0.45 eV (55%) on average. One reference was measured in supercritical CO₂, and one is our slope through two measured rates. No barrier of a metal precursor, or on a nitride, was checked. As a rough test of energies, one molecule's ligand exchanges in r²SCAN+rVV10 released this share of a whole cycle's measured heat, which includes the film's condensation: 72% for Al₂O₃.", "In 97 random steps of this kind, searched with one potential, a second search with twice the tries found a path more than 0.1 eV lower, or one with no barrier, in 16, where barriers averaged 0.9 eV. Three slower ones hadn't ended, and neither search can find a mechanism that wasn't among its routes.", "On our structures, mostly of non-metals, VASP's single points repeated 133 of r²SCAN+rVV10's barriers to 0.008 eV on average (1% of their mean size), and 159 reaction energies to 0.012 eV (1%). A finer k-mesh moved such values by under 0.01 eV on average (under 1%), and by 0.17 eV at most.", "Energies are electronic ones, extrapolated to no smearing, with no zero-point, thermal or entropy terms and no spin–orbit coupling. They hold for this slab and coverage, and the slab's size wasn't varied for this case."], "doubts": ["Some of these results are doubtful; see the notes after them."], "reacting_bonds": {"site_and_mechanism": "at an NH₂ bonded to one Si, with that group's own hydrogen", "bonds_to_form": ["Si160–N134"], "bonds_to_break": ["N134–H137", "Si160–Cl172"], "pairs_that_the_search_drew_together": ["H137–Cl172"]}, "outcome": "Three saddles were found on the path. The path's largest rise is from the path's end to the products apart.", "values": [{"quantity": "barrier", "definition": "The energy of saddle 1 less that of the adsorbed complex. It's the path's largest rise from a minimum to a later saddle. The path itself starts 0.21 eV above the latter, and no barrier between those two was calculated. In rev-vdW-DF2 and RPBE, another of the path's saddles or minima gives a larger value, which is the one given.", "eV": {"r²SCAN+rVV10": 0.54, "CCSD(T) on a cluster": 0.57, "HSE06-D3(BJ)": 0.51, "rev-vdW-DF2": 0.57, "RPBE": 1.27, "ωB97M-V": 0.55}, "agreement": "The slab's 4 methods with dispersion span 0.06 eV, or 11% of r²SCAN+rVV10's value.", "zero_point_term_to_add_eV": {"r²SCAN+rVV10": 0.02}}, {"quantity": "saddle's energy from the gas", "definition": "The energy of saddle 1 less that of the reactants apart. It's negative where the saddle lies below the gas's level. In rev-vdW-DF2 and RPBE, another of the path's saddles or minima gives a larger value, which is the one given.", "eV": {"r²SCAN+rVV10": 0.0, "CCSD(T) on a cluster": -0.01, "HSE06-D3(BJ)": -0.11, "rev-vdW-DF2": 0.1, "RPBE": 1.52, "ωB97M-V": -0.04}, "agreement": "The slab's 4 methods with dispersion disagree on the sign, and span 0.21 eV.", "zero_point_term_to_add_eV": {"r²SCAN+rVV10": 0.05}}, {"quantity": "reverse barrier, with further reactions", "definition": "The energy of saddle 1 less that of the path's end. It's the largest such rise on the way back from the path's end. In rev-vdW-DF2 and RPBE, another of the path's saddles or minima gives a larger value, which is the one given. It isn't that of the equation as written, since other bonds have changed too (in the path's end, H137–N153 formed).", "eV": {"r²SCAN+rVV10": 1.21, "CCSD(T) on a cluster": 1.14, "HSE06-D3(BJ)": 1.33, "rev-vdW-DF2": 1.2, "RPBE": 1.28, "ωB97M-V": 1.13}, "agreement": "The slab's 4 methods with dispersion span 0.20 eV, or 17% of r²SCAN+rVV10's value.", "zero_point_term_to_add_eV": {"r²SCAN+rVV10": 0.01}}, {"quantity": "largest rise, with further reactions", "definition": "Each method's own largest rise from one state to a later one, between the reactants and the products, among the states that it calculated. In r²SCAN+rVV10 it's from the path's end to the products apart. It isn't that of the equation as written, since other bonds have changed too (in the path's end, H137–N153 formed).", "eV": {"r²SCAN+rVV10": 1.05, "CCSD(T) on a cluster": 0.86, "HSE06-D3(BJ)": 1.1, "rev-vdW-DF2": 0.98, "RPBE": 1.52, "ωB97M-V": 0.92}, "agreement": "The slab's 4 methods with dispersion span 0.18 eV, or 17% of r²SCAN+rVV10's value.", "zero_point_term_to_add_eV": {"r²SCAN+rVV10": -0.15}}, {"quantity": "adsorption energy", "definition": "The energy of the adsorbed complex less that of the reactants apart. It's negative where the gas binds, before it reacts. Only places near the reacting sites were searched.", "eV": {"r²SCAN+rVV10": -0.54, "CCSD(T) on a cluster": -0.58, "HSE06-D3(BJ)": -0.62, "rev-vdW-DF2": -0.47, "RPBE": 0.25, "ωB97M-V": -0.58}, "agreement": "The slab's 4 methods with dispersion agree on the sign, and span 0.15 eV, or 28% of r²SCAN+rVV10's value. RPBE, without dispersion, has the opposite sign to r²SCAN+rVV10.", "zero_point_term_to_add_eV": {"r²SCAN+rVV10": 0.03}}, {"quantity": "reaction energy", "definition": "The energy of the products apart less that of the reactants apart. It's negative where the step releases energy. The surface after was relaxed from this path's end, and may not be in its lowest form.", "eV": {"r²SCAN+rVV10": -0.16, "CCSD(T) on a cluster": -0.29, "HSE06-D3(BJ)": -0.34, "rev-vdW-DF2": -0.13, "RPBE": 0.68, "ωB97M-V": -0.24}, "agreement": "The slab's 4 methods with dispersion agree on the sign, and span 0.21 eV, or 131% of r²SCAN+rVV10's value. RPBE, without dispersion, has the opposite sign to r²SCAN+rVV10.", "zero_point_term_to_add_eV": {"r²SCAN+rVV10": -0.12}}, {"quantity": "reaction energy to the lowest product found", "definition": "The same equation's energy, to the lowest product of a separate search over sites and conformers, which a learned potential proposed and DFT relaxed. No path to that product was calculated. This case's series take this value. Its route or site, before it relaxed: at an NH₂ bonded to one Si, with that group's own hydrogen. In it N134 is bonded to H140, Si160 and Si86; Si160 is bonded to N134, C163, Cl171 and Cl173. It's the lower of the two in r²SCAN+rVV10, but in RPBE the product of the plain reaction energy lies lower.", "eV": {"r²SCAN+rVV10": -0.22, "HSE06-D3(BJ)": -0.4, "rev-vdW-DF2": -0.18, "RPBE": 0.72, "ωB97M-V": -0.32}, "agreement": "The slab's 4 methods with dispersion agree on the sign, and span 0.22 eV, or 100% of r²SCAN+rVV10's value. RPBE, without dispersion, has the opposite sign to r²SCAN+rVV10."}, {"quantity": "reaction energy before anything leaves, with further reactions", "definition": "The energy of the path's end less that of the reactants apart. At the path's end the acid is a salt, with its proton on N153, 1.9 Å from the halide. It isn't that of the equation as written, since other bonds have changed too (in the path's end, H137–N153 formed).", "eV": {"r²SCAN+rVV10": -1.21, "CCSD(T) on a cluster": -1.15, "HSE06-D3(BJ)": -1.44, "rev-vdW-DF2": -1.1, "RPBE": 0.23, "ωB97M-V": -1.17}, "agreement": "The slab's 4 methods with dispersion agree on the sign, and span 0.34 eV, or 28% of r²SCAN+rVV10's value. RPBE, without dispersion, has the opposite sign to r²SCAN+rVV10.", "zero_point_term_to_add_eV": {"r²SCAN+rVV10": 0.04}}, {"quantity": "desorption energy of what leaves, with further reactions", "definition": "The energy of the products apart less that of the path's end. It includes the surface's relaxation afterwards, and no barrier to it was searched for. At the path's end the acid is a salt, with its proton on N153, 1.9 Å from the halide. It isn't that of the equation as written, since other bonds have changed too (in the path's end, H137–N153 formed).", "eV": {"r²SCAN+rVV10": 1.05, "CCSD(T) on a cluster": 0.86, "HSE06-D3(BJ)": 1.1, "rev-vdW-DF2": 0.98, "RPBE": 0.45, "ωB97M-V": 0.92}, "agreement": "The slab's 4 methods with dispersion agree on the sign, and span 0.18 eV, or 17% of r²SCAN+rVV10's value. RPBE, without dispersion, has the same sign as r²SCAN+rVV10.", "zero_point_term_to_add_eV": {"r²SCAN+rVV10": -0.15}}], "rate_constants": {"about": "log₁₀ of rates in s⁻¹ over one saddle at one site, by harmonic transition-state theory. Each takes its method's energies, and r²SCAN+rVV10's quantum vibrations of the atoms that the zero-point terms cover, with those under 50 cm⁻¹ raised to that. The spread is that of the methods with dispersion. It isn't the whole error, since tunnelling, other paths, anharmonic motion and the other atoms' entropy are left out. None is given where a barrier is too low for the theory, or from a molecule that the method binds by under 3kT. They haven't been checked against measurements, and aren't rates of growth or etching.", "tables": [{"of": "From the gas over saddle 1. It's for a free site and an ideal gas at 1 Torr, and holds while adsorbed molecules mostly desorb again. None is given where they would mostly fill the site. In rev-vdW-DF2 and RPBE another saddle or minimum gives a larger rise, so there the step is probably slower.", "rates": [{"celsius": 100, "log10_per_second": {"r²SCAN+rVV10": -2.1, "CCSD(T) on a cluster": -1.9, "HSE06-D3(BJ)": -0.6, "rev-vdW-DF2": -2.8, "RPBE": -15.1, "ωB97M-V": -1.6}, "spread_in_decades": 2.2}, {"celsius": 200, "log10_per_second": {"r²SCAN+rVV10": -1.9, "CCSD(T) on a cluster": -1.7, "HSE06-D3(BJ)": -0.7, "rev-vdW-DF2": -2.4, "RPBE": -12.1, "ωB97M-V": -1.4}, "spread_in_decades": 1.7}, {"celsius": 300, "log10_per_second": {"r²SCAN+rVV10": -1.7, "CCSD(T) on a cluster": -1.6, "HSE06-D3(BJ)": -0.7, "rev-vdW-DF2": -2.1, "RPBE": -10.1, "ωB97M-V": -1.3}, "spread_in_decades": 1.4}, {"celsius": 400, "log10_per_second": {"r²SCAN+rVV10": -1.5, "CCSD(T) on a cluster": -1.4, "HSE06-D3(BJ)": -0.7, "rev-vdW-DF2": -1.9, "RPBE": -8.7, "ωB97M-V": -1.2}, "spread_in_decades": 1.2}]}, {"of": "From the adsorbed complex over saddle 1. The molecule can desorb instead, so this doesn't rank gases by how readily they react. In rev-vdW-DF2 and RPBE another saddle or minimum gives a larger rise, so there the step is probably slower. Another stretch of the step rises by more than this barrier, so the whole step can be slower.", "rates": [{"celsius": 100, "log10_per_second": {"r²SCAN+rVV10": 4.5, "CCSD(T) on a cluster": 4.1, "HSE06-D3(BJ)": 4.9, "rev-vdW-DF2": 4.7, "RPBE": null, "ωB97M-V": 4.4}, "spread_in_decades": 0.8}, {"celsius": 200, "log10_per_second": {"r²SCAN+rVV10": 6.1, "CCSD(T) on a cluster": 5.8, "HSE06-D3(BJ)": 6.4, "rev-vdW-DF2": 6.2, "RPBE": null, "ωB97M-V": 6.0}, "spread_in_decades": 0.6}, {"celsius": 300, "log10_per_second": {"r²SCAN+rVV10": 7.1, "CCSD(T) on a cluster": 6.8, "HSE06-D3(BJ)": 7.3, "rev-vdW-DF2": 7.2, "RPBE": null, "ωB97M-V": 7.0}, "spread_in_decades": 0.5}, {"celsius": 400, "log10_per_second": {"r²SCAN+rVV10": 7.8, "CCSD(T) on a cluster": 7.6, "HSE06-D3(BJ)": 8.0, "rev-vdW-DF2": 7.9, "RPBE": null, "ωB97M-V": 7.7}, "spread_in_decades": 0.4}]}]}, "notes": ["Where two minima follow each other on the path, the saddle between them wasn't located. They can differ in conformation or in bonding.", "DFT's first path began with a bond already parted or formed, and the way there raised its top to +0.06 eV from the reactants apart in r²SCAN+rVV10. It then tried the proposed paths that start whole and whose saddles lay below that. This record gives the second path. The first's last energy is -0.07 eV."], "states": {"about": "All of these are r²SCAN+rVV10's, unless a key names another method. An atom's number is its place in the cell, and a bonded neighbour is any atom within about 1.3 times the sum of the covalent radii, which at a saddle can be a mere contact. Energies count from the surface before the step, with any arriving gas far away. An imaginary wavenumber is from DFT's curvature along a direction that the optimiser's model gave, so its size is a lower limit. Stiff vibrations are the harmonic ones above 1300 cm⁻¹, of the atoms around the reacting bonds alone. A slab's gap and edges are those of the whole thin slab at its k-points, surface states and underside included, so they aren't the material's own. Where a molecule has no bound empty level, its LUMO is a state of its box. The dipole is the whole cell's, and is positive where its positive end is on top.", "in_order": [{"state": "the surface before the step", "is": "a minimum", "lengths_Å": {"N134–H137": 1.01}, "stiff_vibrations_per_cm": [1536, 3524, 3625], "bonded_neighbours_Å": {"N134": "H140 1.01, H137 1.01, Si86 1.73", "H137": "N134 1.01"}, "bader_charges_e": {"N134": -1.57, "H137": 0.36}, "gap_eV": {"r²SCAN+rVV10": 3.73, "HSE06-D3(BJ)": 4.21}, "band_edges_from_the_vacuum_eV": {"r²SCAN+rVV10": {"highest_filled": -4.25, "lowest_empty": -0.52}, "HSE06-D3(BJ)": {"highest_filled": -4.84, "lowest_empty": -0.63}}, "dipole_e_Å": 0.76}, {"state": "the arriving gas", "is": "a molecule of SiC₃H₇Cl₃", "lengths_Å": {"Si160–Cl172": 2.04}, "bonded_neighbours_Å": {"Si160": "C163 1.85, Cl171 2.04, Cl173 2.04, Cl172 2.04", "Cl172": "Si160 2.04"}, "bader_charges_e": {"Si160": 2.98, "Cl172": -0.78}, "homo_lumo_gap_eV": {"r²SCAN+rVV10": 7.27, "HSE06-D3(BJ)": 7.79}}, {"state": "the adsorbed complex", "is": "a minimum off the path, the lowest that was found with the gas whole, which may lie at another site", "energy_eV": -0.54, "lengths_Å": {"Si160–Cl172": 2.04, "Cl171–H137": 2.7, "Cl171–H155": 2.71}, "bonded_neighbours_Å": {"H137": "N134 1.01", "H155": "N152 1.01", "Si160": "C163 1.84, Cl172 2.04, Cl173 2.04, Cl171 2.05", "Cl171": "Si160 2.05", "Cl172": "Si160 2.04"}, "bader_charges_e": {"H137": 0.37, "H155": 0.37, "Si160": 2.97, "Cl171": -0.78, "Cl172": -0.77, "sum over the atoms from the gas": -0.01}, "gap_eV": {"r²SCAN+rVV10": 3.48, "HSE06-D3(BJ)": 4.06}, "dipole_e_Å": 0.6}, {"state": "the path's start", "is": "a minimum", "energy_eV": -0.33, "lengths_Å": {"Si160–N134": 3.89, "N134–H137": 1.01, "Si160–Cl172": 2.04, "H137–Cl172": 3.37}}, {"state": "saddle 1", "is": "a saddle", "energy_eV": 0.0, "lengths_Å": {"Si160–N134": 2.51, "N134–H137": 1.02, "Si160–Cl172": 2.09, "H137–Cl172": 2.49}, "angles_deg": {"H137–N134–Si160": 94, "Cl172–Si160–N134": 78}, "imaginary_wavenumber_per_cm": 69, "bonded_neighbours_Å": {"N134": "H137 1.02, H140 1.02, Si86 1.77", "H137": "N134 1.02", "Si160": "C163 1.88, Cl173 2.07, Cl171 2.08, Cl172 2.09", "Cl172": "Si160 2.09"}, "bader_charges_e": {"N134": -1.54, "H137": 0.37, "Si160": 2.93, "Cl172": -0.78}, "gap_eV": {"r²SCAN+rVV10": 3.39, "HSE06-D3(BJ)": 4.13}, "dipole_e_Å": 0.38}, {"state": "intermediate 1", "is": "a minimum", "energy_eV": -0.13, "lengths_Å": {"Si160–N134": 1.99, "N134–H137": 1.03, "Si160–Cl172": 2.17, "H137–Cl172": 2.44}}, {"state": "intermediate 2", "is": "a minimum", "energy_eV": -0.31, "lengths_Å": {"Si160–N134": 1.88, "N134–H137": 1.03, "Si160–Cl172": 2.35, "H137–Cl172": 2.31}}, {"state": "saddle 2", "is": "a saddle", "energy_eV": -0.28, "lengths_Å": {"Si160–N134": 1.84, "N134–H137": 1.04, "Si160–Cl172": 2.73, "H137–Cl172": 2.17}, "angles_deg": {"H137–N134–Si160": 100, "Cl172–Si160–N134": 75}, "imaginary_wavenumber_per_cm": 80, "bonded_neighbours_Å": {"N134": "H137 1.04, H140 1.04, Si160 1.84, Si86 1.86", "H137": "N134 1.04", "Si160": "N134 1.84, C163 1.86, Cl171 2.05, Cl173 2.12", "Cl172": "none"}, "bader_charges_e": {"N134": -1.77, "H137": 0.46, "Si160": 2.94, "Cl172": -0.76}, "gap_eV": {"r²SCAN+rVV10": 4.13, "HSE06-D3(BJ)": 4.74}, "dipole_e_Å": 0.08}, {"state": "intermediate 3", "is": "a minimum", "energy_eV": -0.42, "lengths_Å": {"Si160–N134": 1.81, "N134–H137": 1.07, "Si160–Cl172": 3.4, "H137–Cl172": 1.98}}, {"state": "saddle 3", "is": "a saddle", "energy_eV": -0.01, "lengths_Å": {"Si160–N134": 1.73, "N134–H137": 1.83, "Si160–Cl172": 3.44, "H137–Cl172": 1.34}, "angles_deg": {"H137–N134–Si160": 89, "Cl172–Si160–N134": 66}, "imaginary_wavenumber_per_cm": 30, "bonded_neighbours_Å": {"N134": "H140 1.03, Si160 1.73, Si86 1.80", "H137": "Cl172 1.34", "Si160": "N134 1.73, C163 1.86, Cl171 2.06, Cl173 2.07", "Cl172": "H137 1.34"}, "bader_charges_e": {"N134": -1.97, "H137": 0.36, "Si160": 3.02, "Cl172": -0.43}, "gap_eV": {"r²SCAN+rVV10": 3.91, "HSE06-D3(BJ)": 4.44}, "dipole_e_Å": 0.39}, {"state": "the path's end", "is": "a minimum", "energy_eV": -1.21, "lengths_Å": {"Si160–N134": 1.7, "N134–H137": 4.6, "Si160–Cl172": 5.0, "H137–Cl172": 1.91}, "bonded_neighbours_Å": {"N134": "H140 1.03, Si160 1.70, Si86 1.74", "H137": "N153 1.08", "Si160": "N134 1.70, C163 1.84, Cl171 2.07, Cl173 2.08", "Cl172": "none"}, "bader_charges_e": {"N134": -2.05, "H137": 0.5, "Si160": 3.03, "Cl172": -0.78}, "gap_eV": {"r²SCAN+rVV10": 4.41, "HSE06-D3(BJ)": 5.03}, "dipole_e_Å": -0.36, "other_bonds_since_the_reactants": "H137–N153 formed"}, {"state": "the surface after the step", "is": "a minimum", "lengths_Å": {"Si160–N134": 1.68}, "bonded_neighbours_Å": {"N134": "H140 1.04, Si160 1.68, Si86 1.74", "Si160": "N134 1.68, C163 1.85, Cl171 2.07, Cl173 2.08"}, "bader_charges_e": {"N134": -2.06, "Si160": 3.03}, "gap_eV": {"r²SCAN+rVV10": 3.95, "HSE06-D3(BJ)": 4.46}, "band_edges_from_the_vacuum_eV": {"r²SCAN+rVV10": {"highest_filled": -4.71, "lowest_empty": -0.76}, "HSE06-D3(BJ)": {"highest_filled": -5.31, "lowest_empty": -0.84}}, "dipole_e_Å": 0.38}, {"state": "the leaving gas", "is": "a molecule of HCl", "lengths_Å": {"H137–Cl172": 1.28}, "stiff_vibrations_per_cm": [2970], "bonded_neighbours_Å": {"H137": "Cl172 1.28", "Cl172": "H137 1.28"}, "bader_charges_e": {"H137": 0.29, "Cl172": -0.29}, "homo_lumo_gap_eV": {"r²SCAN+rVV10": 7.77, "HSE06-D3(BJ)": 8.29}}]}, "structures": {"about": "Positions in Å of the reacting groups and the atoms that hold them, with the vacuum along +z. The slab is periodic in its plane, so two bonded atoms may be printed a cell apart. The minima and saddles are r²SCAN+rVV10's.", "the path's start": "Si86 1.54 9.81 13.01; N134 2.10 8.98 14.42; H137 2.07 9.52 15.27; H140 1.79 8.03 14.56; N153 6.72 8.89 14.43; Si160 1.59 7.73 18.06; C161 1.02 5.00 21.22; C162 1.11 5.54 19.80; C163 1.49 7.02 19.76; H164 0.26 5.54 21.79; H165 1.97 5.12 21.75; H166 0.76 3.94 21.23; H167 1.85 4.96 19.24; H168 0.15 5.39 19.29; H169 2.46 7.18 20.24; H170 0.76 7.62 20.33; Cl171 2.14 9.70 18.14; Cl172 2.95 6.72 16.93; Cl173 -0.23 7.62 17.13", "saddle 1": "Si86 1.54 9.83 13.02; N134 2.03 8.93 14.46; H137 3.04 8.88 14.41; H140 1.73 7.96 14.32; N153 6.75 8.96 14.46; Si160 1.99 8.91 16.97; C161 1.89 7.50 21.00; C162 1.90 7.44 19.48; C163 1.99 8.83 18.84; H164 1.03 8.08 21.36; H165 2.79 7.99 21.38; H166 1.83 6.50 21.44; H167 2.75 6.84 19.14; H168 1.00 6.94 19.13; H169 2.90 9.34 19.18; H170 1.15 9.45 19.18; Cl171 2.16 10.97 16.74; Cl172 3.70 7.78 16.56; Cl173 0.15 8.02 16.58", "saddle 2": "Si86 1.53 9.87 12.98; N134 2.04 8.87 14.46; H137 3.06 8.70 14.35; H140 1.68 7.92 14.25; N153 6.97 9.17 14.55; Si160 1.97 9.18 16.28; C161 1.17 5.48 18.17; C162 1.28 6.53 17.06; C163 1.80 7.86 17.58; H164 0.50 5.81 18.96; H165 2.15 5.30 18.62; H166 0.79 4.53 17.79; H167 1.96 6.17 16.28; H168 0.30 6.67 16.60; H169 2.77 7.73 18.05; H170 1.10 8.28 18.32; Cl171 3.06 10.79 16.91; Cl172 4.34 7.87 15.89; Cl173 0.02 9.99 16.35", "saddle 3": "Si86 1.51 9.84 13.06; N134 1.81 8.97 14.61; H137 3.39 8.30 15.24; H140 1.54 8.00 14.43; N153 6.80 8.97 14.44; Si160 1.40 9.47 16.22; C161 1.02 5.72 18.12; C162 0.97 6.77 17.02; C163 1.48 8.13 17.50; H164 0.41 6.01 18.97; H165 2.04 5.58 18.47; H166 0.65 4.75 17.76; H167 1.58 6.45 16.18; H168 -0.05 6.87 16.64; H169 2.50 8.05 17.86; H170 0.87 8.49 18.33; Cl171 2.66 10.99 16.84; Cl172 4.36 7.74 15.97; Cl173 -0.48 10.31 16.45", "the path's end": "Si86 1.51 9.82 13.04; N134 2.00 8.92 14.45; H137 6.53 8.30 15.01; H140 1.92 7.92 14.21; N153 6.77 9.18 14.44; Si160 1.89 9.14 16.13; C161 3.09 5.43 17.73; C162 2.27 6.45 16.94; C163 2.81 7.87 17.11; H164 3.03 5.64 18.80; H165 4.14 5.48 17.44; H166 2.72 4.41 17.57; H167 2.29 6.19 15.87; H168 1.22 6.41 17.24; H169 3.87 7.90 16.81; H170 2.77 8.17 18.16; Cl171 2.55 11.01 16.72; Cl172 6.33 6.84 16.22; Cl173 -0.07 9.13 16.81"}, "notes_on_the_results": {"doubts": ["By the path's end, H137–N153 formed too. The equation doesn't show that, and the energies include it."]}, "run_times": ["search for the step's paths with the learned potential PET-MAD and D3(BJ) (173 atoms): 11,862 s on 16 vCPUs (AMD EPYC).", "first guesses at the step's saddles with the learned potential PET-MAD and D3(BJ) (173 atoms): 1,184 s on 16 vCPUs (AMD EPYC).", "searches for saddles and their ends with a learned potential, and not DFT, 3 runs (173 atoms): 39 to 568 s each on one shared H100.", "turning groups about their bonds, with no energies: 3 s on 4 vCPUs (AMD EPYC).", "relaxations with a learned potential, and not DFT, 2 runs (171 to 173 atoms): 34 to 36 s each on one shared H100.", "checks of the proposed structures with the learned potential PET-MAD and D3(BJ), 2 runs (173 atoms): 36 to 344 s each on 8 vCPUs (AMD EPYC).", "r²SCAN+rVV10 relaxation in our DFT code, with the learned potential PET-MAD choosing the steps, 21 runs (159 to 173 atoms): 34 to 149 s each on 16 vCPUs (AMD EPYC, Intel Xeon).", "r²SCAN+rVV10 single point in our DFT code, with a search for lower electronic states, 36 runs (159 to 173 atoms): 48 to 290 s each on 16 vCPUs (AMD EPYC, Intel Xeon).", "r²SCAN+rVV10 relaxation of a molecule in our DFT code, with the learned potential PET-MAD choosing the steps, 3 runs (2 to 14 atoms): 27 to 56 s each on 8 vCPUs (Intel Xeon).", "r²SCAN+rVV10 single point of a molecule in our DFT code, with a search for lower electronic states, 3 runs (2 to 14 atoms): 25 to 54 s each on 8 vCPUs (Intel Xeon).", "r²SCAN+rVV10 search for saddles and their ends in our DFT code, with the learned potential PET-MAD choosing the steps, 3 runs (173 atoms): 1,363 to 1,716 s each on 16 vCPUs (AMD EPYC).", "search for the lowest product with the learned potential PET-MAD and D3(BJ) (173 atoms): 1,062 s on 16 vCPUs (AMD EPYC).", "rev-vdW-DF2 single point in our DFT code, with a search for lower electronic states, 4 runs (159 to 171 atoms): 31 to 79 s each on 16 vCPUs (AMD EPYC).", "RPBE single point in our DFT code, with a search for lower electronic states, 4 runs (159 to 171 atoms): 21 to 104 s each on 16 vCPUs (AMD EPYC, Intel Xeon).", "HSE06-D3(BJ) single point in our DFT code, with a search for lower electronic states, 3 runs (159 to 171 atoms): 14 to 19 s each on one H200.", "ωB97M-V single point in our DFT code, with a search for lower electronic states, 3 runs (159 to 171 atoms): 23 to 33 s each on one H200.", "rev-vdW-DF2 single point of a molecule in our DFT code, with a search for lower electronic states, 3 runs (2 to 14 atoms): 16 to 27 s each on 8 vCPUs (AMD EPYC, Intel Xeon).", "RPBE single point of a molecule in our DFT code, with a search for lower electronic states, 3 runs (2 to 14 atoms): 12 to 14 s each on 8 vCPUs (AMD EPYC, Intel Xeon).", "HSE06-D3(BJ) single point of a molecule in our DFT code, with a search for lower electronic states, 3 runs (2 to 14 atoms): 23 to 36 s each on 8 vCPUs (AMD EPYC, Intel Xeon).", "ωB97M-V single point of a molecule in our DFT code, with a search for lower electronic states, 3 runs (2 to 14 atoms): 77 to 381 s each on 8 vCPUs (Intel Xeon).", "rev-vdW-DF2 single points on 5 structures in our DFT code, with a search for lower electronic states (173 atoms): 272 s on 16 vCPUs (AMD EPYC).", "RPBE single points on 5 structures in our DFT code, with a search for lower electronic states (173 atoms): 592 s on 16 vCPUs (Intel Xeon).", "HSE06-D3(BJ) single points on 5 structures in our DFT code, with a search for lower electronic states (173 atoms): 2,419 s on 16 vCPUs (AMD EPYC 9755).", "ωB97M-V single points on 5 structures in our DFT code, with a search for lower electronic states (173 atoms): 3,709 s on 16 vCPUs (AMD EPYC).", "r²SCAN+rVV10 force constants by finite differences in our DFT code, 13 runs (159 to 173 atoms): 237 to 3,143 s each on 16 vCPUs (AMD EPYC, Intel Xeon).", "r²SCAN+rVV10 force constants by finite differences in our DFT code, 4 runs (2 to 14 atoms): 43 to 391 s each on 8 vCPUs (AMD EPYC, Intel Xeon).", "HSE06-D3(BJ) single point in our DFT code, with a search for lower electronic states (171 atoms): 180 s on 16 vCPUs (AMD EPYC).", "ωB97M-V single point in our DFT code, with a search for lower electronic states (171 atoms): 1,016 s on 16 vCPUs (Intel Xeon).", "rev-vdW-DF2 single points on 6 structures in our DFT code, with a search for lower electronic states (173 atoms): 446 s on 16 vCPUs (Intel Xeon).", "RPBE single points on 6 structures in our DFT code, with a search for lower electronic states (173 atoms): 261 s on 16 vCPUs (Intel Xeon).", "HSE06-D3(BJ) single points on 6 structures in our DFT code, with a search for lower electronic states (173 atoms): 1,167 s on 16 vCPUs (AMD EPYC).", "ωB97M-V single points on 6 structures in our DFT code, with a search for lower electronic states (173 atoms): 5,651 s on 16 vCPUs (Intel Xeon).", "single points of a molecule or a capped cluster in HSE06-D3(BJ), ωB97M-V, r²SCAN+rVV10, in a triple-zeta basis, in our DFT code, 9 runs (2 to 28 atoms): 8 to 98 s each on 8 vCPUs (AMD EPYC, Intel Xeon).", "CCSD(T) of a molecule or a capped cluster in a triple-zeta basis, with MP2 in a quadruple-zeta one, in our DFT code, 2 runs (2 to 14 atoms): 9 to 55 s each on 8 vCPUs (AMD EPYC, Intel Xeon).", "CCSD(T) of a molecule or a capped cluster in a triple-zeta basis, with MP2 in a quadruple-zeta one, in our DFT code (14 atoms): 53 s on 16 vCPUs (AMD EPYC).", "CCSD(T) of a molecule or a capped cluster in a triple-zeta basis, with MP2 in a quadruple-zeta one, in our DFT code, 6 runs (26 to 28 atoms): 212 to 444 s each on 32 vCPUs (AMD EPYC 9755, Intel Xeon)."]}